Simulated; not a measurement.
{"material": "amorphous Zr₅₇Al₃₃Hf₁₀ oxide", "nominal_atomic_percent": {"Al": 11.64, "Hf": 3.53, "O": 64.73, "Zr": 20.11}, "how_its_cells_were_made": "The learned potential PET-MAD-S 1.6 cooled 6 melts of about 100 atoms (starting temperature 3600 to 4200 K) at 78 to 93 K/ps, with its pressure corrected to DFT's, to 45% of their starting temperature, and then to 300 K in a few ps. VASP, in r²SCAN+rVV10 without spin, then relaxed each glass's atoms and volume at 0 K. Springs kept the hot anions from pairing. So fast a quench leaves more disorder than a real glass has, and the composition may really crystallise or unmix.", "cell": "Number 1 of 6. One cell's values scatter about the glass's.", "atoms_in_the_cell": {"Al": 12, "Hf": 3, "O": 64, "Zr": 20}, "structure": {"method": "A learned potential's quench, last relaxed in r²SCAN+rVV10 by our DFT code.", "cubic_cell_side_angstrom": 10.498, "positions_angstrom": {"Al": [[8.82, 8.2, 2.95], [3.76, 5.67, 1.33], [4.97, 3.04, 1.98], [9.19, 4.53, 0.63], [5.62, 9.55, 0.78], [10.37, 5.09, 3.5], [8.97, 1.98, 9.41], [1.68, 3.6, 1.52], [8.8, 0.13, 5.14], [8.06, 5.32, 5.26], [3.02, 3.79, 3.93], [6.96, 7.88, 7.32]], "Hf": [[6.15, 9.51, 4.24], [2.37, 5.42, 6.08], [1.4, 3.81, 8.98]], "O": [[0.49, 4.44, 6.93], [8.2, 5.87, 1.01], [6.61, 8.18, 0.29], [9.59, 9.25, 4.26], [3.38, 4.11, 2.11], [0.93, 9.44, 6.26], [6.69, 4.64, 4.35], [5.62, 4.21, 0.78], [3.17, 8.81, 7.69], [2.38, 5.37, 8.19], [10.09, 8.29, 10.09], [4.45, 1.99, 0.61], [5.64, 3.1, 6.29], [7.58, 0.54, 3.77], [8.3, 7.33, 8.39], [2.01, 4.96, 0.27], [1.79, 2.64, 3.15], [7.46, 9.45, 5.98], [10.15, 0.97, 2.43], [10.29, 1.27, 5.18], [8.59, 2.89, 0.41], [2.72, 0.8, 5.57], [8.19, 4.41, 6.84], [0.47, 7.16, 7.35], [1.95, 7.59, 9.63], [2.83, 3.47, 5.74], [9.21, 0.54, 10.36], [6.78, 6.54, 6.04], [10.13, 2.59, 8.31], [10.17, 5.1, 9.68], [3.87, 5.32, 4.4], [2.28, 9.52, 3.8], [4.23, 5.97, 6.78], [2.64, 6.93, 1.85], [1.41, 4.96, 4.25], [4.56, 2.68, 3.72], [5.41, 0.62, 5.59], [5.81, 6.88, 8.41], [4.76, 8.29, 4.98], [1.37, 10.38, 9.62], [9.36, 9.85, 8.11], [7.99, 1.61, 6.03], [3.96, 9.6, 0.16], [9.26, 4.11, 4.5], [9.94, 6.82, 3.26], [2.16, 0.33, 1.62], [8.77, 9.36, 1.6], [4.86, 1.12, 8.43], [4.33, 6.32, 10.32], [5.27, 6.32, 2.18], [6.77, 0.32, 0.46], [2.49, 2.19, 8.32], [7.18, 7.93, 3.58], [6.64, 9.35, 8.36], [0.95, 8.53, 1.72], [7.4, 1.89, 8.66], [2.16, 7.33, 5.3], [4.65, 3.76, 8.48], [5.07, 9.57, 2.5], [6.69, 2.44, 2.41], [0.04, 4.45, 1.84], [9.29, 6.47, 5.74], [1.54, 2.48, 0.16], [6.97, 4.65, 9.16]], "Zr": [[1.3, 0.86, 3.8], [5.46, 6.36, 4.16], [0.29, 10.19, 0.9], [3.01, 9.24, 5.77], [0.94, 6.8, 0.54], [9.71, 2.94, 6.26], [5.85, 2.85, 9.72], [0.22, 7.8, 5.24], [3.02, 8.95, 2.0], [8.25, 9.15, 9.81], [0.69, 9.01, 8.29], [3.68, 6.99, 8.56], [6.62, 0.54, 7.33], [3.84, 2.08, 6.76], [5.96, 4.93, 7.38], [6.43, 2.47, 4.5], [3.03, 0.98, 10.03], [9.51, 5.87, 7.81], [8.13, 1.11, 1.75], [6.41, 6.13, 0.11]]}}, "density": {"method": "The volume that VASP's r²SCAN+rVV10 gave after the learned potential's quench.", "known_error": "It was 4% from the measured density (root mean square) in 45 oxide glasses and dense films.", "g_per_cm3": 5.32}, "thermal_conductivity": {"method": "Calculated by the harmonic theory of Allen and Feldman, in r²SCAN+rVV10 without spin, by our plane-wave PAW DFT code. That relaxed the cell's atoms again at its volume, to 0.003 eV/Å, and found its force constants by perturbation theory, at 500 eV and Γ. They were interpolated to 4×4×4 wavevectors, with the long-ranged forces of the Born charges. A mode's diffusivity sums its couplings to the others by the heat flux, and we gave that sum's delta function a Gaussian's standard deviation of 1.3 meV, which is four spacings of the lower half of the modes. The modes have Bose–Einstein statistics, and the structure is frozen at every temperature. Anharmonicity, the long free paths of sound waves, any electrons' heat and a film's interfaces are left out.", "known_error": "It usually reads low, and it failed its check on films. For about 55 bulk oxide glasses at room temperature, it gave a median 0.8 of the measured value, and 0.65 to 1.1 for eight in ten. About a quarter of those were measured as diffusivities, which we multiplied by our own heat capacities. For 19 oxide and nitride films the median was 0.8 too, but that range was 0.5 to 1.6, and it predicted the changes between one laboratory's films no better than assuming none. In–Zn and In–Ga–Zn oxides read 0.45 to 0.75, and no oxide of Hf or Zr could be checked. Other temperatures are nearly unchecked, and the cold values can be much lower still, as Si₃N₄'s was at 100 K.", "at_300_k_w_per_m_k": 1.03, "along_x_y_and_z_at_300_k_w_per_m_k": [1.04, 1.02, 1.04], "by_temperature_w_per_m_k": {"100 K": 0.444, "150 K": 0.661, "200 K": 0.826, "250 K": 0.947, "300 K": 1.03, "400 K": 1.14, "500 K": 1.2, "600 K": 1.24}}, "dielectric_response": {"method": "Perturbation theory in r²SCAN+rVV10 by our DFT code, on a shifted 2×2×2 mesh, with the ions' part from the harmonic modes at Γ. One soft mode can dominate that part in a cell.", "known_error": "These weren't themselves checked against measurements. In 356 oxide cells both constants were a median 2% above those of a method in VASP, whose static constant erred by about 25% against measured oxides. That one was 1.6 to 1.8 times too high for five of nine films with much La or Zr, and only 0.4 to 0.6 of the four highest measured constants, those of Nb₂O₅, SrTa₂O₆, LaLuO₃ and a bismuth borate.", "electronic_dielectric_constant": 4.18, "static_dielectric_constant": 18.6, "mean_born_charges_e": {"Al": 3.05, "Hf": 4.96, "O": -2.35, "Zr": 4.93}}, "run_times": ["r²SCAN+rVV10 relaxation, perturbation theory with a field and Allen–Feldman sums in our DFT code (99 atoms): 666 s on 16 vCPUs (AMD EPYC)."]}